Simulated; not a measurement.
{"formula": "C13H14Cl2CoN2", "space_group": "Imm2", "property": "orbital make-up of the electronic states", "method": {"name": "r²SCAN+rVV10, with Löwdin's projections of the states", "program": "our DFT code", "known_error": "In our tests on 61 crystals, our DFT code and VASP agreed within 0.05 eV on a centre and 1 point on a share nine times in ten, but another choice of orbitals often changes a share by 10 to 60% of itself, and typically moves a centre by 0.1 eV, or by 0.3 for an early metal's d and 0.7 for a metal's p."}, "notes": ["Our DFT code projects the states on free atoms' orbitals, made orthogonal by Löwdin's method, and our own script averages over energy, so counts and shares are approximate.", "A shell's centre is the mean energy of the middle 80% of its filled states, over all its element's atoms, and its marks are the means around their 10% and 90% points. Its count includes its share of the bonds, so a formally empty shell has one too.", "What a shell has below the lowest energy that is counted, as in the 2s bands of N, O and F, is left out, so its count can be short.", "Energies are from the valence-band top, and states are counted down to −12 eV. A shell may have gaps between its marks, so its centre is a mean and needn't be a level. Weight in a distant band can pull a mark far out, and the centre too.", "The shares of the highest filled and the lowest empty state are means over any states that are degenerate with them. Those within 0.3 eV can differ, since a flatter band nearby can outweigh that state.", "The rest of the states lies in shells that aren't named, such as most elements' outer s, or in no orbital, as between the atoms. Most metals' empty p shells aren't projected on, so their neighbours' counts and shares take in part of that weight.", "The remaining notes are on the crystal's structure and ground state.", "Without a U, the gap in r²SCAN+rVV10 of a compound with moments on an open d shell can be several times too narrow.", "r²SCAN+rVV10 can choose the wrong magnetic order, or give one to a crystal that really has none."], "structure": {"cell": {"a": 11.464, "b": 12.582, "c": 4.319}, "sites": [["N", "4d", 0, 0.1389, 0], ["H", "4c", 0.4228, 0, 0.4584], ["H", "8e", 0.0713, 0.1376, 0.8584], ["H", "8e", 0.1869, 0.2387, 0.2233], ["H", "8e", 0.1863, 0.3932, 0.5804], ["Co", "2a", 0, 0, 0.244], ["C", "2b", 0, 0.5, 0.8103], ["C", "4d", 0, 0.2292, 0.2018], ["C", "4d", 0, 0.4022, 0.6086], ["C", "8e", 0.1051, 0.2721, 0.3036], ["C", "8e", 0.1045, 0.3582, 0.5048], ["Cl", "4c", 0.1657, 0, 0.5235]], "relaxed_in": "r²SCAN+rVV10", "starting_structure": "a measured one from the Crystallography Open Database"}, "values": {"filled_shells": {"N 2p": {"electrons_per_atom": 4.0, "centre_eV": -6.71, "lower_mark_eV": -9.2, "upper_mark_eV": -2.5}, "H 1s": {"electrons_per_atom": 0.6, "centre_eV": -6.24, "lower_mark_eV": -9.8, "upper_mark_eV": -3.3}, "Co 3d": {"electrons_per_atom": 7.3, "centre_eV": -2.03, "lower_mark_eV": -4.5, "upper_mark_eV": -0.2}, "C 2p": {"electrons_per_atom": 2.8, "centre_eV": -4.92, "lower_mark_eV": -9.5, "upper_mark_eV": -1.2}, "Cl 3p": {"electrons_per_atom": 5.6, "centre_eV": -2.56, "lower_mark_eV": -4.0, "upper_mark_eV": -1.3}}, "shares_within_0.3_eV_of_the_valence_band_top_percent": {"Co 3d": 54, "C 2p": 29, "Cl 3p": 10, "N 2p": 5, "H 1s": 1, "the rest": 1}, "shares_within_0.3_eV_of_the_conduction_band_bottom_percent": {"Co 3d": 79, "Cl 3p": 7, "C 2p": 5, "N 2p": 3, "the rest": 5}, "shares_of_the_highest_filled_state_percent": {"C 2p": 74, "N 2p": 14, "Co 3d": 8, "Cl 3p": 1, "the rest": 2}, "shares_of_the_lowest_empty_state_percent": {"Co 3d": 78, "C 2p": 8, "Cl 3p": 6, "N 2p": 2, "H 1s": 1, "the rest": 4}}, "ground_state": {"method": "r²SCAN+rVV10", "program": "our DFT code", "energy_above_hull_meV_per_atom": 147, "magnetic_order": "antiferromagnetic"}, "notes_on_the_results": {"notes": ["The remaining notes are on the crystal's structure and ground state.", "Its volume ends 5% smaller than in the measured structure from which it began. The calculation leaves out thermal and zero-point expansion."]}, "run_times": {"this_property": ["Our DFT code, r²SCAN+rVV10 single point with density of states (64 atoms, 3×3×3 k-mesh, 7×7×7 k-mesh for the density of states, spin-polarised): 7.2 min on 16 vCPUs (AMD EPYC)."]}}